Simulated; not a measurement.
{"formula": "Ba6Ag2P", "space_group": "P2_1/c", "property": "electric field gradients and quadrupole couplings", "method": {"name": "r²SCAN", "program": "dft", "known_error": "In our tests on 74 crystals, 83 quadrupole couplings of various elements lay typically 10% from the measured ones, and within 25% four times in five, though small ones can be far off."}, "notes": ["The gradients are for atoms at rest. Vzz is the tensor's principal value of largest size. A coupling is the size of eQVzz/h, for the isotope's tabulated quadrupole moment Q (Stone, IAEA, INDC(NDS)-0833, 2021). A site's number counts its element's sites in the structure's order."], "caution": "Some of these results are doubtful; see the notes after them.", "values": {"sites": {"Ba1": {"Vzz_1e21_V_per_m2": -10.8, "asymmetry": 0.61, "Vzz_axis": "towards a neighbouring P", "isotope": "137Ba", "quadrupole_coupling_size_MHz": 61.4, "highest_NQR_line_MHz": 32.6}, "Ba2": {"Vzz_1e21_V_per_m2": -12.6, "asymmetry": 0.54, "Vzz_axis": "towards a neighbouring P", "isotope": "137Ba", "quadrupole_coupling_size_MHz": 71.8, "highest_NQR_line_MHz": 37.6}, "Ba3": {"Vzz_1e21_V_per_m2": -12.0, "asymmetry": 0.36, "Vzz_axis": "towards a neighbouring P", "isotope": "137Ba", "quadrupole_coupling_size_MHz": 68.2, "highest_NQR_line_MHz": 34.9}, "Ag": {"Vzz_1e21_V_per_m2": 4.84, "asymmetry": 0.63}, "P": {"Vzz_1e21_V_per_m2": -0.69, "asymmetry": 0.39}}}, "structure": {"cell": {"a": 8.054, "b": 8.8, "c": 14.314, "beta": 122.04}, "sites": [["Ba", "4e", 0.0874, 0.0543, 0.2376], ["Ba", "4e", 0.2412, 0.6939, 0.0732], ["Ba", "4e", 0.3844, 0.1779, 0.069], ["Ag", "4e", 0.3104, 0.1044, 0.7602], ["P", "2a", 0, 0, 0]], "relaxed_in": "r²SCAN", "starting_structure": "a calculated one from the Alexandria database"}, "ground_state": {"method": "r²SCAN", "program": "dft", "energy_above_hull_meV_per_atom": 50, "magnetic_order": "none", "kind_of_order_is_decided_in_this_method": false}, "notes_on_the_results": {"notes": ["At Ag and P, a coarser mesh of k-points may change the gradient by up to a quarter, or by 0.04 × 10²¹ V/m² where it is small.", "The remaining notes are on the crystal's structure and ground state.", "A rougher run with a net moment of 2 μB held in the primitive cell lay 8.6 meV per atom lower, so a state with moments probably lies lower."]}, "run_times": {"this_property": ["r²SCAN single point with electric field gradients, 2 runs (18 atoms): 27 s (96 k-points) and 62 s (252 k-points) on 16 vCPUs (Intel Xeon)."]}}